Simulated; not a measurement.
{"formula": "LuInBr6", "space_group": "C2", "property": "refractive index and optical absorption", "method": {"name": "r²SCAN+rVV10 by independent particles, moved to HSE06's gap, without excitons, local fields, phonons or spin–orbit coupling", "program": "dft", "known_error": "In our tests on 54 crystals with direct gaps over 1.2 eV, it missed the refractive index measured below the gap by 3% on average, while Abbe numbers were about a quarter too high, and absorption near the edge was often only half the measured."}, "notes": ["Local fields would lower the index and the absorption most for light polarised perpendicular to its layers. In our tests on four layered semiconductors, that index less the one within the layers was 0.2 to 0.6 too high, so a large birefringence may be half the real one, and a small one many times too small or of the wrong sign.", "The onsets share the error of HSE06's gap. In our tests on 31 oxides and halides of Zn, Cd, Ga, In, Ge, Sn or Sb, HSE06's gap was nearly always narrower than the measured one, by 0.55 eV on average.", "The remaining notes are on the crystal's structure and ground state.", "The gap of a halide in r²SCAN+rVV10 is typically 25 to 35% too narrow, by our tests."], "caution": "Some of these results are doubtful; see the notes after them.", "values": {"refractive_index_at_long_wavelengths": 1.95, "electronic_permittivity": 3.8, "refractive_index_at_589_nm": 2.01, "refractive_index_at_589_nm_by_polarisation": {"nearly perpendicular to the ab plane": 1.98, "at 3° from a": 2.02, "along b": 2.02}, "birefringence_at_long_wavelengths": 0.033, "birefringence_at_589_nm": 0.042, "abbe_number": 22, "onset_of_direct_absorption_at_1_per_μm_eV": 3.91, "onset_above_band_gap_eV": 0.13, "onset_of_direct_absorption_at_10_per_μm_eV": 4.12, "direct_absorption_at_589_nm_per_μm": 0, "efficiency_of_an_ideal_solar_cell_0.5_μm_thick_by_direct_absorption_percent": 0.1}, "structure": {"cell": {"a": 6.811, "b": 11.787, "c": 6.723, "beta": 109.42}, "sites": [["Lu", "2a", 0, 0, 0], ["In", "2a", 0, 0.3327, 0], ["Br", "4c", 0.232, 0.1691, 0.2495], ["Br", "4c", 0.2423, 0.338, 0.7556], ["Br", "4c", 0.2505, 0.9917, 0.7543]], "relaxed_in": "r²SCAN+rVV10", "starting_structure": "a guess, made by putting other elements into another crystal's structure, and relaxing or resizing it with learned potentials"}, "ground_state": {"method": "r²SCAN+rVV10", "program": "dft", "energy_above_hull_meV_per_atom": 11, "magnetic_order": "none"}, "notes_on_the_results": {"notes": ["Every transition is moved up by 0.68 eV, which makes the least direct gap 3.82 eV, as in HSE06. The band gap in HSE06 is 3.78 eV, and without phonons nothing is absorbed between the two.", "The transition across r²SCAN+rVV10's least direct gap, at Γ, is weak: its Kane energy 2|p|²/m is 0.64 eV, as a mean over polarisations. The first transition at that point whose mean Kane energy is 1 eV or more lies 0.12 eV higher.", "Some polarisation reaches 1 per μm at 3.84 eV, and at 3.93 eV all of them do, a spread of 0.10 eV. The first polarisation lies nearly perpendicular to the ab plane and the last along b, 90° apart.", "Up to 11 eV, the mean ε₂, smoothed by 0.1 eV, has peaks of 1.9 at 4.7 eV, 6.1 at 6.7 eV and 7.3 at 8.8 eV.", "Spin–orbit coupling, which is left out, narrows the band gap by 0.08 eV, and may move the onsets by as much."]}, "run_times": {"this_property": ["HSE06 single point with band energies (8 atoms, 3×3×3 k-mesh, bands at 7 k-points): 18 s on 16 vCPUs (AMD EPYC).", "r²SCAN+rVV10 single point with independent-particle optics (8 atoms, 80 k-points, 90 bands, k·p interpolation between the k-points): 72 s on 4 vCPUs (Intel Xeon).", "r²SCAN+rVV10 single point with independent-particle optics (8 atoms, 80 k-points, 1 k-point for the optics, 24 empty bands): 45 s on 4 vCPUs (Intel Xeon).", "Together these used 13 vCPU-minutes."]}}